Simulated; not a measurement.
{"formula": "Zr3TcZn2", "space_group": "P4/mmm", "property": "orbital make-up of the electronic states", "method": {"name": "r²SCAN, with Löwdin's projections of the states", "program": "our DFT code", "known_error": "In our tests on 61 crystals, our DFT code and VASP agreed within 0.05 eV on a centre and 1 point on a share nine times in ten, but another choice of orbitals often changes a share by 10 to 60% of itself, and typically moves a centre by 0.1 eV, or by 0.3 for an early metal's d and 0.7 for a metal's p."}, "notes": ["Our DFT code projects the states on free atoms' orbitals, made orthogonal by Löwdin's method, and our own script averages over energy, so counts and shares are approximate.", "A shell's centre is the mean energy of the middle 80% of its filled states, over all its element's atoms, and its marks are the means around their 10% and 90% points. Its count includes its share of the bonds, so a formally empty shell has one too.", "In our tests against measurement (in arXiv:1505.05245 and arXiv:2007.11150), r²SCAN put the d states of Zn and Cd 1.6 to 3.2 eV too high.", "Energies are from the Fermi level, and states are counted down to −12 eV, or −17 for Zr 4d and Zn 3d. A shell may have gaps between its marks, so its centre is a mean and needn't be a level. Weight in a distant band can pull a mark far out, and the centre too.", "Densities of states are of both spins, and are converged to about 5%, except beside narrow peaks and in dips. Those at the Fermi level are averaged over about 0.1 eV, so beside a steep edge they take in its tail.", "The rest of the states lies in shells that aren't named, such as most elements' outer s, or in no orbital, as between the atoms. Most metals' empty p shells aren't projected on, so their neighbours' counts and shares take in part of that weight."], "values": {"filled_shells": {"Zr 4d": {"electrons_per_atom": 3.3, "centre_eV": -1.84, "lower_mark_eV": -4.4, "upper_mark_eV": -0.4}, "Tc 4d": {"electrons_per_atom": 6.3, "centre_eV": -2.0, "lower_mark_eV": -3.3, "upper_mark_eV": -0.9}, "Zn 3d": {"electrons_per_atom": 9.9, "centre_eV": -7.18, "lower_mark_eV": -7.3, "upper_mark_eV": -7.0}}, "states_at_the_fermi_level_per_eV_per_atom": 0.55, "mean_states_per_eV_per_atom_in_ranges_from_the_fermi_level": {"−1.5 to 0 eV": 0.86, "−0.3 to 0 eV": 0.64, "0 to 0.3 eV": 0.48, "0 to 1.5 eV": 0.54}, "shares_at_the_fermi_level_percent": {"Zr 4d": 66, "Tc 4d": 10, "Zn 3d": 1, "the rest": 23}, "states_at_the_fermi_level_per_eV_per_atom_of_its_element": {"Zr 4d": 0.72, "Tc 4d": 0.34, "Zn 3d": 0.014}}, "structure": {"cell": {"a": 3.337, "c": 9.806}, "sites": [["Zr", "1a", 0, 0, 0], ["Zr", "2g", 0, 0, 0.3411], ["Tc", "1d", 0.5, 0.5, 0.5], ["Zn", "2h", 0.5, 0.5, 0.169]], "relaxed_in": "r²SCAN", "starting_structure": "a calculated one from the Open Quantum Materials Database"}, "ground_state": {"method": "r²SCAN", "program": "our DFT code", "energy_above_hull_meV_per_atom": 0, "magnetic_order": "none"}, "notes_on_the_results": {"notes": ["Within 1.5 eV of the Fermi level the density of states, per eV and atom and averaged over about 0.1 eV, is highest (1.05) at the upper end of that range. Within 1.5 eV of the Fermi level it is lowest (0.20) at +0.40 eV."]}, "run_times": {"this_property": ["Our DFT code, r²SCAN single point with density of states (6 atoms, 484 k-points, 2,800-point k-mesh for the density of states): 18 s on 4 vCPUs (AMD EPYC)."]}}